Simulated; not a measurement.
{"formula": "Cs2TlZn2F7", "space_group": "I4/mmm", "property": "electric field gradients and quadrupole couplings", "method": {"name": "r²SCAN", "program": "dft", "known_error": "In our tests on 74 crystals, 83 quadrupole couplings of various elements lay typically 10% from the measured ones, and within 25% four times in five, though small ones can be far off."}, "notes": ["The gradients are for atoms at rest. Vzz is the tensor's principal value of largest size. A coupling is the size of eQVzz/h, for the isotope's tabulated quadrupole moment Q (Stone, IAEA, INDC(NDS)-0833, 2021). A site's number counts its element's sites in the structure's order.", "Spin–orbit coupling is left out, which can move the gradients at and beside Tl. In our tests it moved some heavy elements' by next to nothing, and Bi's in Bi₂Se₃ by over half.", "We haven't compared a gradient at Tl with measurement, so the known error doesn't cover it.", "The remaining notes are on the crystal's structure and ground state.", "Without spin–orbit coupling, the gap in r²SCAN of a halide of Tl or Pb is typically about 10% too narrow."], "structure": {"cell": {"a": 4.2, "c": 22.787}, "sites": [["Cs", "4e", 0, 0, 0.1845], ["Tl", "2a", 0, 0, 0], ["Zn", "4e", 0, 0, 0.4113], ["F", "2b", 0, 0, 0.5], ["F", "4e", 0, 0, 0.3238], ["F", "8g", 0, 0.5, 0.089]], "relaxed_in": "r²SCAN", "starting_structure": "a calculated one from the Alexandria database"}, "values": {"sites": {"Cs": {"Vzz_1e21_V_per_m2": 2.86, "asymmetry": 0.0, "isotope": "133Cs", "quadrupole_coupling_size_MHz": 0.237, "highest_NQR_line_MHz": 0.051}, "Tl": {"Vzz_1e21_V_per_m2": -0.5, "asymmetry": 0.0}, "Zn": {"Vzz_1e21_V_per_m2": -3.09, "asymmetry": 0.0, "Vzz_axis": "along c (towards a neighbouring F)", "isotope": "67Zn", "quadrupole_coupling_size_MHz": 9.11, "highest_NQR_line_MHz": 2.73}, "F1": {"Vzz_1e21_V_per_m2": 10.4, "asymmetry": 0.0}, "F2": {"Vzz_1e21_V_per_m2": 6.59, "asymmetry": 0.0}, "F3": {"Vzz_1e21_V_per_m2": 8.94, "asymmetry": 0.04}}}, "ground_state": {"method": "r²SCAN", "program": "dft", "energy_above_hull_meV_per_atom": 13, "magnetic_order": "none"}, "run_times": {"this_property": ["r²SCAN single point with electric field gradients (12 atoms, 243 k-points): 16 s on 4 vCPUs (Intel Xeon)."]}}